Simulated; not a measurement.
{"formula": "Rb2PbS2", "space_group": "P2_1/c", "property": "Bader charges", "method": {"name": "r²SCAN+rVV10, with Bader's analysis of the density", "program": "our DFT code", "known_error": "In our tests on over 100 crystals, our DFT code's and VASP's mean charges of an element differed by 0.01 e in the median, and by about 0.3 e at most, in perchlorates, where our DFT code's match a calculation with all the electrons."}, "notes": ["Sites are numbered by element in the order of the structure's list, and are given only where an element's atoms differ by 0.05 e or more.", "A Bader charge is not an oxidation state: in a salt it's usually smaller, and in an alloy it also counts how the atoms share the space.", "Our own script averages the atoms' charges, and gives any maximum of the density on a bond between two like atoms of a non-metal or metalloid to those atoms.", "The values leave out spin–orbit coupling.", "The remaining notes are on the crystal's structure and ground state.", "Without spin–orbit coupling, the gap in r²SCAN+rVV10 of a compound of Pb, Bi or Po can be far wider than the real one, as it is in PbTe and Bi₂Te₃.", "With spin–orbit coupling a gap in r²SCAN+rVV10 is usually too narrow, so it needn't be nearer the real one than the gap without."], "values": {"mean_charges_e": {"Rb": 0.79, "Pb": 0.79, "S": -1.19}, "charges_of_unlike_sites_e": {"S1": -1.3, "S2": -1.07}, "mean_basin_volumes_Å3": {"Rb": 29.6, "Pb": 33.6, "S": 37.7}}, "structure": {"cell": {"a": 10.65, "b": 8.289, "c": 8.124, "beta": 105.72}, "sites": [["Rb", "4e", 0.0343, 0.2335, 0.0164], ["Rb", "4e", 0.3157, 0.6482, -0.0036], ["Pb", "4e", 0.357, 0.146, 0.9294], ["S", "4e", 0.1488, 0.5346, 0.2799], ["S", "4e", 0.46, 0.5327, 0.7063]], "relaxed_in": "r²SCAN+rVV10", "starting_structure": "a calculated one from the Open Quantum Materials Database"}, "ground_state": {"method": "r²SCAN+rVV10", "program": "our DFT code", "energy_above_hull_meV_per_atom": 10, "magnetic_order": "none"}, "notes_on_the_results": {"notes": ["The basins leave out 2% of the cell, where the density is under 0.001 electrons per bohr³."]}, "run_times": {"this_property": ["Our DFT code, r²SCAN+rVV10 single point with Bader charges (20 atoms, 60 k-points): 20 s on 16 vCPUs (Intel Xeon)."]}}